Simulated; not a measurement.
{"formula": "Cs2Ga3(As3O10)(AsO4)2", "space_group": "C2/c", "property": "Bader charges", "method": {"name": "r²SCAN, with Bader's analysis of the density", "program": "our DFT code", "known_error": "In our tests on over 100 crystals, our DFT code's and VASP's mean charges of an element differed by 0.01 e in the median, and by about 0.3 e at most, in perchlorates, where our DFT code's match a calculation with all the electrons."}, "notes": ["A Bader charge is not an oxidation state: in a salt it's usually smaller, and in an alloy it also counts how the atoms share the space.", "Our own script averages the atoms' charges, and gives any maximum of the density on a bond between two like atoms of a non-metal or metalloid to those atoms.", "The remaining notes are on the crystal's structure and ground state.", "The gap in r²SCAN is typically 20 to 30% too narrow, by our tests."], "structure": {"cell": {"a": 27.188, "b": 5.093, "c": 12.516, "beta": 94.19}, "sites": [["Cs", "8f", 0.1284, 0.0499, 0.3455], ["Ga", "4a", 0, 0, 0], ["Ga", "8f", 0.1987, 0.4323, 0.6143], ["As", "4e", 0, 0.7515, 0.25], ["As", "8f", 0.0693, 0.4978, 0.0847], ["As", "8f", 0.2291, 0.431, 0.8731], ["O", "8f", 0.0218, 0.0788, 0.8552], ["O", "8f", 0.0396, 0.3146, 0.4915], ["O", "8f", 0.0469, 0.4535, 0.715], ["O", "8f", 0.0613, 0.1774, 0.0627], ["O", "8f", 0.1271, 0.408, 0.6095], ["O", "8f", 0.1892, 0.4818, 0.4643], ["O", "8f", 0.1937, 0.4904, 0.2613], ["O", "8f", 0.2148, 0.0739, 0.6186], ["O", "8f", 0.2382, 0.1044, 0.8826]], "relaxed_in": "r²SCAN", "starting_structure": "a calculated one from the Materials Project"}, "values": {"mean_charges_e": {"Cs": 0.92, "Ga": 2.09, "As": 2.85, "O": -1.24}, "mean_basin_volumes_Å3": {"Cs": 37.0, "Ga": 7.6, "As": 7.8, "O": 16.2}}, "ground_state": {"method": "r²SCAN", "program": "our DFT code", "energy_above_hull_meV_per_atom": 0, "magnetic_order": "none"}, "run_times": {"this_property": ["Our DFT code, r²SCAN single point with Bader charges (56 atoms, 60 k-points): 32 s on 16 vCPUs (AMD EPYC)."]}}